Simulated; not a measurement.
{"formula": "Na2TiV2S6", "space_group": "C2/m", "property": "band gap", "method": {"name": "HSE06, without phonons or spin–orbit coupling", "program": "dft", "known_error": "In our tests on 44 magnetic insulators of 3d metals, HSE06 missed the measured gap, mostly an edge of absorption, by 0.7 eV on average, and was usually too wide."}, "notes": ["The least direct gap is taken within one spin.", "HSE06's band edges were sought on its k-mesh, at points where the ground state's bands lie at or near their edges, and where its own levels pointed to a narrower gap. So a place that symmetry doesn't fix is usually taken from those bands, and is only rough.", "HSE06 can open a false gap in a magnetic chalcogenide, pnictide or intermetallic compound of V, Cr, Fe, Co or Ni that is really a metal, or make a real gap far too wide: in one of our tests three times the measured one.", "Coordinates of k are in the reciprocal axes of the conventional cell.", "The remaining notes are on the crystal's structure and ground state.", "r²SCAN can give a metal moments that are too large, or that the real one lacks, and can choose the wrong order."], "caution": "The crystal's structure or ground state is in some doubt; see the notes after the results.", "values": {"band_gap_eV": 1.03, "gap_type": "indirect", "valence_top_at": "near k = (0, 0.67, 0)", "conduction_bottom_at": "Γ", "least_direct_gap_eV": 1.06, "least_direct_gap_at": "Γ"}, "structure": {"cell": {"a": 6.063, "b": 10.361, "c": 7.011, "beta": 105.73}, "sites": [["Na", "4g", 0, 0.1728, 0], ["Ti", "2c", 0, 0, 0.5], ["V", "4h", 0, 0.3464, 0.5], ["S", "4i", 0.2675, 0, 0.2868], ["S", "8j", 0.227, 0.1685, 0.7002]], "relaxed_in": "r²SCAN", "starting_structure": "a calculated one from the Alexandria database"}, "ground_state": {"method": "r²SCAN", "program": "dft", "energy_above_hull_meV_per_atom": 0, "band_gap_eV": 0.0, "magnetic_order": "ferromagnetic", "kind_of_order_is_decided_in_this_method": false}, "notes_on_the_results": {"notes": ["Both edges belong to the majority spin.", "The structure was relaxed as a metal's, since r²SCAN leaves it no gap.", "The remaining notes are on the crystal's structure and ground state.", "The magnetic order is undecided, since the lowest states are too close to rank with confidence.", "The ground state's bands, in r²SCAN, touch or overlap only slightly, and that functional can close a real gap."]}, "run_times": {"this_property": ["HSE06 single point with band energies (11 atoms, 84 k-points, bands at 7 k-points, spin-polarised): 28 s on 16 vCPUs (AMD EPYC)."]}}